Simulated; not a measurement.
{"formula": "Mg4Au2In5", "space_group": "P2/m", "property": "electric field gradients and quadrupole couplings", "method": {"name": "r²SCAN", "program": "dft", "known_error": "These runs use's own PAW data, which differ from the ground state's."}, "notes": ["The gradients are for atoms at rest. Vzz is the tensor's principal value of largest size. A coupling is the size of eQVzz/h, for the isotope's tabulated quadrupole moment Q (Stone, IAEA, INDC(NDS)-0833, 2021). A site's number counts its element's sites in the structure's order.", "Spin–orbit coupling is left out, which can move the gradients at and beside Au and In. In our tests it moved some heavy elements' by next to nothing, and Bi's in Bi₂Se₃ by over half."], "structure": {"cell": {"a": 7.692, "b": 3.274, "c": 9.509, "beta": 92.87}, "sites": [["Mg", "2m", 0.2904, 0, 0.5732], ["Mg", "2m", 0.2955, 0, 0.1425], ["Au", "2n", 0.4125, 0.5, 0.3612], ["In", "1b", 0, 0.5, 0], ["In", "2n", 0.0321, 0.5, 0.3319], ["In", "2n", 0.353, 0.5, 0.8647]], "relaxed_in": "r²SCAN", "starting_structure": "a calculated one from the Alexandria database"}, "values": {"sites": {"Mg1": {"Vzz_1e21_V_per_m2": 0.85, "asymmetry": 0.06, "isotope": "25Mg", "quadrupole_coupling_size_MHz": 4.11, "highest_NQR_line_MHz": 1.23}, "Mg2": {"Vzz_1e21_V_per_m2": 1.06, "asymmetry": 0.49, "isotope": "25Mg", "quadrupole_coupling_size_MHz": 5.08, "highest_NQR_line_MHz": 1.46}, "Au": {"Vzz_1e21_V_per_m2": 16.6, "asymmetry": 0.53, "Vzz_axis": "along b", "isotope": "197Au", "quadrupole_coupling_size_MHz": 219, "highest_NQR_line_MHz": 115}, "In1": {"Vzz_1e21_V_per_m2": -7.93, "asymmetry": 0.3, "isotope": "115In", "quadrupole_coupling_size_MHz": 148, "highest_NQR_line_MHz": 24.5}, "In2": {"Vzz_1e21_V_per_m2": -6.75, "asymmetry": 0.39, "isotope": "115In", "quadrupole_coupling_size_MHz": 126, "highest_NQR_line_MHz": 20.7}, "In3": {"Vzz_1e21_V_per_m2": -8.51, "asymmetry": 0.16, "isotope": "115In", "quadrupole_coupling_size_MHz": 159, "highest_NQR_line_MHz": 26.4}}}, "ground_state": {"method": "r²SCAN", "program": "dft", "energy_above_hull_meV_per_atom": 17, "magnetic_order": "none"}, "notes_on_the_results": {"notes": ["By Löwdin's projections in the DFT code, Au's d orbitals hold 9.77 electrons, and dxy + dx²−y² − (dxz + dyz)/2 − dz² is −0.04, with z along the axis of Vzz. These counts move charge from anions to cations, so they compare only between sites with like neighbours, and to about 0.03 electron. A positive imbalance makes Vzz more positive, but uneven p orbitals, which aren't counted, often outweigh it.", "The gradient at Au is less sure than the known error says. Those of linear gold(I) were 11 to 38% too small, and those of square-planar gold(III) up to 1.9 mm/s off, most of all where the measured one is near zero.", "At Mg1, Mg2, In1, In2 and In3, a coarser mesh of k-points may change the gradient by up to a quarter, or by 0.04 × 10²¹ V/m² where it is small."]}, "run_times": {"this_property": ["r²SCAN single point with electric field gradients (11 atoms, 780 k-points): 80 s on 4 vCPUs (Intel Xeon).", "r²SCAN single point with electric field gradients on a coarser k-mesh as a check (11 atoms, 360 k-points): 35 s on 4 vCPUs (Intel Xeon).", "r²SCAN single point (11 atoms, 360 k-points): 14 s on 16 vCPUs (AMD EPYC).", "Together these used 11 vCPU-minutes."]}}